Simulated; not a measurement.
{"formula": "Ba2Pd4AuSb3", "space_group": "P-4m2", "property": "Mössbauer parameters", "of": {"nucleus": "197Au"}, "method": {"name": "r²SCAN", "program": "dft", "known_error": "Those of linear gold(I) were 11 to 38% too small, and those of square-planar gold(III) up to 1.9 mm/s off, most of all where the measured one is near zero."}, "notes": ["Spin–orbit coupling is left out, which can move the gradients at and beside Au and Sb. In our tests it moved some heavy elements' by next to nothing, and Bi's in Bi₂Se₃ by over half."], "values": {"sites": {"Au": {"isomer_shift_mm_per_s": null, "quadrupole_splitting_mm_per_s": 1.67, "Vzz_1e21_V_per_m2": 15.8, "asymmetry": 0, "Vzz_axis": "along c"}}}, "structure": {"cell": {"a": 4.751, "c": 10.622}, "sites": [["Ba", "2g", 0, 0.5, 0.2539], ["Pd", "1a", 0, 0, 0], ["Pd", "1b", 0.5, 0.5, 0], ["Pd", "2g", 0, 0.5, 0.6247], ["Au", "1c", 0.5, 0.5, 0.5], ["Sb", "1d", 0, 0, 0.5], ["Sb", "2g", 0, 0.5, 0.877]], "relaxed_in": "r²SCAN", "starting_structure": "a calculated one from the Alexandria database"}, "ground_state": {"method": "r²SCAN", "program": "dft", "energy_above_hull_meV_per_atom": 15, "magnetic_order": "none"}, "notes_on_the_results": {"notes": ["The parameters are for atoms at rest. Velocities are for the γ ray of 77.3 keV. The splitting has the sign of eQVzz, for the ground level's tabulated quadrupole moment Q of +547 mb (Stone, IAEA, INDC(NDS)-0833, 2021).", "At Au the isomer shift comes out as +2.44 mm/s.", "By Löwdin's projections in the DFT code, Au's d orbitals hold 9.76 electrons, and dxy + dx²−y² − (dxz + dyz)/2 − dz² is 0.00, with z along the axis of Vzz. These counts move charge from anions to cations, so they compare only between sites with like neighbours, and to about 0.03 electron. A positive imbalance makes Vzz more positive, but uneven p orbitals, which aren't counted, often outweigh it.", "The isomer shift is against a source in Pt, from the density at the nucleus by a straight line that is fitted to the measured shifts of 12 sites. It misses those by nearly a fifth of their range, so the shift isn't given as a value."]}, "run_times": {"this_property": ["r²SCAN single point with electric field gradients (10 atoms, 1,620 k-points): 2.2 min on 4 vCPUs (Intel Xeon).", "r²SCAN single point with electric field gradients on a coarser k-mesh as a check (10 atoms, 768 k-points): 70 s on 4 vCPUs (Intel Xeon).", "r²SCAN single point (10 atoms, 384 k-points): 44 s on 4 vCPUs (AMD EPYC).", "Together these used 17 vCPU-minutes."]}}